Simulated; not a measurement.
{"formula": "CaSc2Te4", "space_group": "Imma", "property": "Bader charges", "method": {"name": "r²SCAN+rVV10, with Bader's analysis of the density", "program": "our DFT code", "known_error": "In our tests on over 100 crystals, our DFT code's and VASP's mean charges of an element differed by 0.01 e in the median, and by about 0.3 e at most, in perchlorates, where our DFT code's match a calculation with all the electrons."}, "notes": ["Sites are numbered by element in the order of the structure's list, and are given only where an element's atoms differ by 0.05 e or more.", "A Bader charge is not an oxidation state: in a salt it's usually smaller, and in an alloy it also counts how the atoms share the space.", "Our own script averages the atoms' charges, and gives any maximum of the density on a bond between two like atoms of a non-metal or metalloid to those atoms.", "The values leave out spin–orbit coupling.", "The remaining notes are on the crystal's structure and ground state.", "The ground state's two gaps alone don't show whether spin–orbit coupling has inverted the bands.", "With spin–orbit coupling a gap in r²SCAN+rVV10 is usually too narrow, unless the bands are inverted, so it needn't be nearer the real one than the gap without."], "caution": "The crystal's structure or ground state is in some doubt; see the notes after the results.", "values": {"mean_charges_e": {"Ca": 1.45, "Sc": 1.71, "Te": -1.22}, "charges_of_unlike_sites_e": {"Te1": -1.18, "Te2": -1.25}, "mean_basin_volumes_Å3": {"Ca": 14.2, "Sc": 11.9, "Te": 44.6}}, "structure": {"cell": {"a": 8.496, "b": 8.587, "c": 11.879}, "sites": [["Ca", "4a", 0, 0, 0], ["Sc", "4b", 0, 0, 0.5], ["Sc", "4c", 0.25, 0.25, 0.25], ["Te", "8h", 0, 0.0107, 0.2575], ["Te", "8i", 0.2361, 0.25, 0.5008]], "relaxed_in": "r²SCAN+rVV10", "starting_structure": "a calculated one from the Alexandria database"}, "ground_state": {"method": "r²SCAN+rVV10", "program": "our DFT code", "energy_above_hull_meV_per_atom": 27, "magnetic_order": "none"}, "notes_on_the_results": {"notes": ["The remaining notes are on the crystal's structure and ground state.", "In r²SCAN+rVV10, a gap as narrow as this crystal's is often half the real one, or less."]}, "run_times": {"this_property": ["Our DFT code, r²SCAN+rVV10 single point with Bader charges (14 atoms, 108 k-points): 21 s on 16 vCPUs (AMD EPYC)."]}}